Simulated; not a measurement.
{"formula": "Mg6Se5S", "space_group": "C2/m", "property": "point defect", "of": {"defect": "interstitial S"}, "method": {"name": "r²SCAN supercell at one k-point, searched from several starting structures in PBEsol, corrected for its size, and set against HSE06's band edges", "program": "VASP 6.6.1, with our DFT code for the band edges and the permittivity, and pydefect 0.10.1 for the correction", "known_error": "This sort of defect wasn't checked systematically, but donors' levels deeper than 0.1 eV were 0.4 eV from measured ones on average, and anion vacancies' 0.6 eV; formation energies were 0.5 eV off for Schottky and Frenkel pairs, nearly all in halides, and a like calculation of neutral oxygen vacancies was 0.8 eV off."}, "notes": ["Charges from 0 to −2 were calculated, in a supercell of 48 atoms whose images lie 10.2 Å apart. There, at one mean-value k-point, away from Γ, VASP relaxed nine defect structures with PBEsol, and then, with r²SCAN, the best at each charge that the defect held. A relaxation stops, often at its first step in the second functional, once it is predicted to gain under 4 meV more in the first or 8 meV in the second, and that gain is counted. One that runs out of steps may have up to 50 meV left. The size correction (after Kumagai and Oba) uses a static permittivity of 17.1 to 17.2 by axis.", "Aligned by the mean electrostatic potential, HSE06's valence-band top lies 0.34 eV below r²SCAN's, and its conduction-band bottom 0.10 eV below r²SCAN's, whose gap is 2.54 eV with the supercell's settings. Unless it is said below, a deep level stays put while those edges move, so its depth changes by that edge's shift.", "Only its likeliest places were calculated, so a lower one may have been missed. Only the nearest neighbours are listed, so longer bonds may be left out. HSE06 often makes so wide a gap too narrow, by a few tenths of an eV or, in the widest, by over 2 eV, so levels may lie further from one edge or both than is given, and one just inside the true gap may be missed. The edges' error also passes into the formation energies of charged states, and of those with a shallow or localised carrier.", "The remaining notes are on the crystal's structure and ground state.", "The gap in r²SCAN is typically 20 to 30% too narrow, by our tests."], "structure": {"cell": {"a": 6.65, "b": 11.519, "c": 6.648, "beta": 109.47}, "sites": [["Mg", "4i", 0.2573, 0, 0.7463], ["Mg", "8j", 0.2447, 0.3375, 0.7469], ["Se", "2a", 0, 0, 0], ["Se", "4g", 0, 0.3331, 0], ["Se", "4h", 0, 0.1669, 0.5], ["S", "2d", 0, 0.5, 0.5]], "relaxed_in": "r²SCAN", "starting_structure": "a calculated one from the Alexandria database"}, "values": {"host_band_gap_eV": 2.78, "stable_charges": [0], "further_charges_may_be_stable": true, "transition_levels": [], "formation_energy_with_fermi_level_at_valence_band_top_eV": {"0": 1.81, "-1": 5.44, "-2": 8.35}, "formation_energy_with_fermi_level_in_mid_gap_eV": 1.81, "growth_for_these_energies": {"favours_the_defect": "most", "chemical_potentials_from_elements_at_0_K_eV": {"S": -0.44}, "in_equilibrium_with": ["the phases into which the crystal would decompose, in its place", "solid MgS from the Materials Project", "solid MgSe from the Materials Project", "solid MgSe₂ from the Materials Project"]}, "opposite_growth": {"chemical_potentials_from_elements_at_0_K_eV": {"S": -3.35}, "in_equilibrium_with": ["the phases into which the crystal would decompose, in its place", "elemental Mg", "solid MgS from the Materials Project"], "adds_to_formation_energy_eV": 2.91}}, "ground_state": {"method": "r²SCAN", "program": "our DFT code", "energy_above_hull_meV_per_atom": 16, "magnetic_order": "none"}, "notes_on_the_results": {"notes": ["The defect is neutral at every Fermi level, with no level in the gap.", "At a charge of 0, it has 1 S at 2.00 Å, and one S atom has moved 1.0 Å away from it.", "These energies put the crystal 16 meV per atom above its competing phases of other formulas, which is within the functional's error, so it is taken as level with them, which narrows the chemical potentials' range or fixes them. From its element at 0 K, whatever else that would form, it costs 0.44 eV less.", "No run was made at a positive charge, since the search stops where PBEsol shows no level of the defect's own for more holes, so such a state isn't ruled out."]}, "run_times": {"this_property": ["Our DFT code, r²SCAN single point (12 atoms, 36 k-points): 6 s on 4 vCPUs (AMD EPYC).", "Our DFT code, HSE06 single point with band energies (12 atoms, 36 k-points, bands at 2 k-points): 66 s on 16 vCPUs (AMD EPYC).", "Our DFT code, r²SCAN single point with band energies (12 atoms, 100 k-points, bands at 4 k-points): 13 s on 4 vCPUs (AMD EPYC).", "Our DFT code, r²SCAN DFPT Γ-point phonons, permittivity and Born charges with their ground state (12 atoms, 4×4×4 k-mesh, further k-points of its own for the field's response): 51 s on 16 vCPUs (AMD EPYC).", "pydefect, finite-size charge corrections, 6 runs: 2 s each on 4 vCPUs (AMD EPYC), summing to 12 s.", "Its runs, timed or not, include those on the perfect crystal, and any on an element, but not those behind its hull of competing phases."]}}